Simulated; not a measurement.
{"formula": "Y4NiCr3O12", "space_group": "P-1", "property": "relaxed structure and formation energy", "method": {"name": "r²SCAN+U (U = 2.4 eV on Ni and 1 eV on Cr)", "program": "dft", "known_error": "On oxides and halides with a U in our tests, it missed measured formation enthalpies by 0.03 eV per atom and volumes by 1% on average. Its competing phases and elements may have used any of our builds. Put on one zero, their energies agreed within 0.13 meV per atom in nine of ten, but about one magnetic run in fifty ended in another state."}, "notes": ["A learned potential took the relaxation's first steps, and DFT finished it. No distortion of lower symmetry was looked for, except any that an order of spins or orbitals brings, so the crystal may be unstable against one.", "The hull is built from a list of measured and predicted phases of these elements, in the same method. Most of those were relaxed by a learned potential and then loosely by DFT, which in a few left the potential's cell as it was.", "The energies of the metals with a U, and of O₂, F₂ and Cl₂, each have a shift that is fitted to measured formation enthalpies.", "A label such as Y1 counts that element's sites, in the structure's order.", "The formation energy is relative to hcp Y (ferromagnetic in r²SCAN, unlike the real metal; the moments lower that metal by about 40 meV per Y atom), Ni's fitted energy, Cr's fitted energy and O₂'s fitted energy.", "Our list of phases has no other structure of this formula, so none was compared.", "In our tests on oxides, the gap in r²SCAN with a U missed measured ones by 0.5 eV on average, and was about as often too wide as too narrow.", "r²SCAN+U can choose the wrong magnetic order, or give one to a crystal that really has none."], "caution": "Some of these results are doubtful; see the notes after them.", "values": {"formation_energy_eV_per_atom": -3.051, "energy_above_hull_meV_per_atom": 4, "band_gap_eV": 0.22, "gap_is_direct": false, "least_direct_gap_eV": 0.23, "density_g_per_cm3": 5.78, "volume_Å3_per_atom": 10.94, "magnetic_order": "ferrimagnetic", "kind_of_order_is_decided_in_this_method": true, "net_moment_μB_per_formula_unit": 4.0, "dimensions_of_bonding": 3, "is_polar": false, "nearest_neighbours_Å": {"Cr–O": 1.89, "Ni–O": 2.0, "Y–O": 2.21}, "neighbours": {"Y1 and Y2": "8 O at 2.21 to 2.66 Å [1 more O at 3.14 Å]", "Ni": "6 O (2 at 2.00, 2 at 2.08 and 2 at 2.09 Å) [NiO₆ octahedron]", "Cr1 and Cr3": "6 O at 1.96 to 2.00 Å [CrO₆ octahedron]", "Cr2": "6 O (2 at 1.89, 2 at 1.91 and 2 at 1.97 Å) [CrO₆ octahedron]", "O1": "1 Cr at 1.96 Å, 1 Ni at 2.00 Å and 2 Y at 2.21 and 2.26 Å", "O2 and O4": "2 Cr at 1.99 to 2.00 Å (145 to 146° apart) and 3 Y at 2.27 to 2.66 Å", "O3 and O5": "1 Cr at 1.89 to 1.91 Å, 1 Ni at 2.08 to 2.09 Å and 3 Y at 2.28 to 2.64 Å", "O6": "2 Cr at 1.97 and 1.99 Å (145° apart) and 2 Y at 2.23 and 2.29 Å"}, "shortest_distances_of_other_pairs_Å": {"Y–Ni": 3.02, "Y–Cr": 3.04, "Y–Y": 3.67, "Ni–Cr": 3.78, "Cr–Cr": 3.78}, "lowest_mixture_of_other_formulas": [{"formula": "YCrO3", "space_group": "Pnma", "share_of_atoms": 0.583, "formation_energy_eV_per_atom": -3.226, "structure_is_from": "the Materials Project"}, {"formula": "Y5Cr2O12", "space_group": "C2", "share_of_atoms": 0.317, "formation_energy_eV_per_atom": -3.315, "structure_is_by_analogy": true}, {"formula": "NiO", "space_group": "Fm-3m", "share_of_atoms": 0.1, "formation_energy_eV_per_atom": -1.234, "structure_is_from": "the Materials Project"}], "energy_above_that_mixture_meV_per_atom": 4}, "structure": {"cell": {"a": 5.229, "b": 5.537, "c": 7.559, "alpha": 90.14, "beta": 90.08, "gamma": 90.07}, "sites": [["Y", "2i", 0.0172, 0.4274, 0.2495], ["Y", "2i", 0.4836, 0.9336, 0.2505], ["Ni", "1a", 0, 0, 0], ["Cr", "1b", 0, 0, 0.5], ["Cr", "1e", 0.5, 0.5, 0], ["Cr", "1h", 0.5, 0.5, 0.5], ["O", "2i", 0.1075, 0.9632, 0.7473], ["O", "2i", 0.1931, 0.6969, 0.4441], ["O", "2i", 0.203, 0.6828, 0.051], ["O", "2i", 0.3079, 0.1982, 0.4455], ["O", "2i", 0.3217, 0.208, 0.0539], ["O", "2i", 0.3934, 0.4626, 0.7511]], "relaxed_in": "r²SCAN+U (U = 2.4 eV on Ni and 1 eV on Cr)", "before_relaxation": {"source": "a guess, made by putting other elements into another crystal's structure, and relaxing or resizing it with learned potentials", "space_group": "P-1", "cell": {"a": 5.217, "b": 5.525, "c": 7.55, "alpha": 90.04, "beta": 90.02, "gamma": 90.09}, "sites": [["Y", "2i", 0.0185, 0.4268, 0.2499], ["Y", "2i", 0.4824, 0.9329, 0.2502], ["Ni", "1a", 0, 0, 0], ["Cr", "1b", 0, 0, 0.5], ["Cr", "1e", 0.5, 0.5, 0], ["Cr", "1h", 0.5, 0.5, 0.5], ["O", "2i", 0.1068, 0.964, 0.7466], ["O", "2i", 0.1925, 0.6962, 0.4442], ["O", "2i", 0.2046, 0.6869, 0.052], ["O", "2i", 0.3088, 0.1975, 0.4453], ["O", "2i", 0.3183, 0.2093, 0.0542], ["O", "2i", 0.3925, 0.4628, 0.7511]]}}, "notes_on_the_results": {"notes": ["Through its 8 O, Y1 shares faces with 1 Ni and 1 Cr, edges with 4 Y and 4 Cr, and corners with 6 Y, 1 Ni and 1 Cr. Through its 8 O, Y2 shares faces with 2 Cr, edges with 4 Y, 2 Ni and 2 Cr, and corners with 6 Y and 2 Cr. Through its 6 O, Ni shares faces with 2 Y, edges with 4 Y, and corners with 2 Y and 6 Cr. Through its 6 O, Cr1 shares faces with 2 Y, edges with 4 Y, and corners with 2 Y, 2 Ni and 4 Cr (Cr–O–Cr 145 to 146°). Through its 6 O, Cr2 shares faces with 2 Y, edges with 4 Y, and corners with 2 Y, 4 Ni and 2 Cr (Cr–O–Cr 145°). Through its 6 O, Cr3 shares faces with 2 Y, edges with 4 Y, and corners with 2 Y and 6 Cr (Cr–O–Cr 145 to 146°).", "The relaxed crystal is itself among the listed phases, one built by analogy with a form of La₄MgCr₃O₁₂.", "Occupations of the d shells' natural orbitals, out of 1 for each spin, with U = 1 eV on Cr and 2.4 eV on Ni: Ni, majority 1.00 × 2, 0.99 × 2, 0.98 and minority 0.99 × 3, 0.17, 0.14; Cr1, majority 0.98 × 3, 0.32, 0.29 and minority 0.25, 0.24, 0.11, 0.10, 0.09; Cr2, majority 0.98 × 2, 0.46, 0.36, 0.35 and minority 0.33, 0.30, 0.19, 0.15, 0.14; Cr3, majority 0.98 × 3, 0.30 × 2 and minority 0.24 × 2, 0.11, 0.10, 0.09.", "The electrons with a U may settle in several states, and this is the lowest that a search found in this cell.", "The band gap is indirect, from a point near k = (−0.14, 0.1, 0.04) to the zone-boundary point k = (0.5, 0, 0). Both edges of the gap belong to the majority spin. The least direct gap within one spin lies at the zone-boundary point k = (0.5, 0, 0). Here k is in the reciprocal axes of the conventional cell."]}, "run_times": {"relaxation_and_ground_state": ["The learned potential PET-OMat, first guess at the structure, which DFT may not use (20 atoms): 11 s on 4 vCPUs (AMD EPYC).", "r²SCAN+U single point, 53 runs: from 12 s (20 atoms, 48 k-points, spin-polarised) to 1.9 min (40 atoms, 48 k-points, spin-polarised, light settings) on 16 vCPUs (AMD EPYC), summing to 37 min.", "r²SCAN+U single point, 6 runs (20 atoms, 24 k-points, spin-polarised, light settings): 15 to 19 s each on 4 vCPUs (AMD EPYC), summing to 1.8 min.", "r²SCAN+U search for the lowest filling of the orbitals, 2 runs (20 atoms, 12 k-points, spin-polarised, light settings): 21 s to 3.6 min each on 4 vCPUs (AMD EPYC).", "r²SCAN+U relaxation, 4 runs (spin-polarised, 6 steps): from 32 s (20 atoms, 90 k-points) to 2.6 min (40 atoms, 48 k-points) on 16 vCPUs (AMD EPYC), summing to 5.6 min.", "r²SCAN+U single point with band energies, 3 runs (20 atoms, 196 k-points, spin-polarised): from 30 s (bands at 30 k-points) to 58 s (bands at 296 k-points) on 16 vCPUs (AMD EPYC), summing to 2.1 min.", "Together these used 12 vCPU-hours."]}}